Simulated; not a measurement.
{"material": "amorphous Al₂Ca₂O₅ on Si", "family": "amorphous insulators on silicon, germanium and other cubic channels", "design": {"channel": "Si", "host": "Al", "guest": "Ca", "share": 0.5, "nitrogen": 0}, "what": "one periodic stack of amorphous Al₂Ca₂O₅ and Si(001), with two interfaces", "formula": "Al28Ca28O86Si88", "method": "A stack is periodic, with two abrupt interfaces on Si(001), and has no native oxide, interlayer, hydrogen or fixed charge. The insulator has just enough extra anions to take the electrons of the faces' cut bonds. The insulator was melted and quenched between the faces by the learned potential PET-MAD, with every mass set to 25 u, under restraints that keep the channel whole, its back bonds free of anions, the anions apart and the film unpolarised. Then r²SCAN relaxed it for up to about eight steps at one k-point, with the channel's inner planes held, and lined up the two sides by the potentials at their atoms. The insulator's edges are medians over 6 cells of the glass alone, which PET-MAD quenched and r²SCAN relaxed. They are from PBE0 with 1/ε∞ of exact exchange, in one snapshot of PET-MAD's zero-point and 300 K vibrations. The channel's edges are HSE06's at r²SCAN's lattice, with the valence edge raised as spin–orbit coupling raises r²SCAN's. The code is our DFT code, but for the channel's lattice and spin–orbit shift and the glass's ε∞, which are VASP's.", "check_against_measurements": {"summary": "This method failed its check, against internal photoemission from one group on 12 channels and photoemission from seven groups on silicon. Between channels, a change in the insulator's conduction edge over the channel's valence edge was 0.68 eV off (root mean square), where 0.5 was allowed and predicting no change gives 0.70. A change of insulator was 0.69 eV off for electrons, against 0.64, and 0.87 for holes, against 0.92. Without silica, both were about twice as far off as predicting no change. Against internal photoemission, the conduction edges of insulators other than silica lay 0.5 eV too low on silicon, on average, and 0.5 eV too high on germanium. Barriers for holes were 0.7 eV too high on average, and Al₂O₃'s and HfO₂'s on silicon 0.9 to 2.3 eV too high. Nine of the alloy channels weren't compared, SiGe among them. The channel's gap, which the barrier for electrons subtracts, is unchecked, as are the density, the permittivity and the bonds.", "properties": {}}, "caveats": ["The potential feels no long-range field, and it sets where the ions near the interface end up, and so the interface's dipole. Melting eight pairs again in r²SCAN moved their mean barriers by up to 0.7 eV, and the standard errors leave that out.", "A stack has a gap if r²SCAN gives it over 0.3 eV at its one k-point. The others are averaged in, and the mean is unsound if they are the majority.", "By our own rule, a cell is partly crystallised if its cations' strongest Bragg peak is over half a perfect crystal's. Glassy ones have 0.15 to 0.4 of it, and some lie between.", "The hybrid's gaps of these glasses can miss those of real films by about 2 eV either way. Silica's is 9.9 eV against a measured 8.9 (Afanas'ev and Stesmans, 2000)."], "against_photoemission": "This very pair wasn't compared. In the check's Al₂O₃ on Si, the insulator's conduction edge over the channel's valence edge is 1.37 eV below the median of 4 series of measurements (whose values span 0.6 eV), and the barrier for holes is 1.87 eV above the median of 6 series of measurements (whose values span 1.0 eV). In the check's Al₂Hf₂O₇ on Si, the insulator's conduction edge over the channel's valence edge is 0.76 eV below one group's measured value, and the barrier for holes is 1.77 eV above one group's measured value. In the check's AlLaO₃ on Si, the insulator's conduction edge over the channel's valence edge is within 0.1 eV of one group's measured value, and the barrier for holes is 0.36 eV above what follows from that group's gap of the insulator. This design may miss by another amount.", "this_stack": {"electron_barrier_ev": 1.243, "hole_barrier_ev": 3.989, "r2scan_gap_at_one_k_point_ev": 0.992}, "mean_of_all_stacks": {"electron_barrier_ev": 1.663, "hole_barrier_ev": 3.57, "percent_with_a_gap": 100.0}, "partly_crystallised": false, "strongest_bragg_peak_of_the_cations": 0.221, "mean_atom_of_the_channel_faces": {"bonds_to_insulator_anions": 2.062, "bonds_to_insulator_cations": 0.0, "bonds_along_the_face": 0.0, "share_with_under_four_bonds": 0.0}, "largest_force_left_ev_angstrom": 0.133, "quench_ps": 13.8, "structure_from_learned_potential": {"lattice_angstrom": [[10.88, 0.0, 0.0], [0.0, 10.88, 0.0], [0.0, 0.0, 34.085]], "sites_fractional": [["Si", 0.0092, 0.0012, 0.4023], ["Si", 0.281, 0.2924, 0.3987], ["Si", 0.9781, 0.4743, 0.4008], ["Si", 0.2651, 0.775, 0.397], ["Si", 0.4746, 0.9896, 0.3984], ["Si", 0.7613, 0.2825, 0.4005], ["Si", 0.5048, 0.5146, 0.4084], ["Si", 0.7288, 0.7241, 0.3996], ["Si", 0.1233, 0.3766, 0.3596], ["Si", 0.3716, 0.1338, 0.3597], ["Si", 0.1176, 0.8744, 0.3581], ["Si", 0.3798, 0.6267, 0.3624], ["Si", 0.6195, 0.3885, 0.3618], ["Si", 0.8749, 0.1291, 0.3637], ["Si", 0.6263, 0.8786, 0.362], ["Si", 0.8736, 0.62, 0.3603], ["Si", 0.9997, 0.248, 0.3204], ["Si", 0.2477, 0.0026, 0.3198], ["Si", 0.9974, 0.7454, 0.3195], ["Si", 0.251, 0.5047, 0.3207], ["Si", 0.5039, 0.2533, 0.3204], ["Si", 0.7519, 0.0035, 0.3216], ["Si", 0.5014, 0.7521, 0.3206], ["Si", 0.7484, 0.5001, 0.3193], ["Si", 0.125, 0.125, 0.2793], ["Si", 0.375, 0.375, 0.2793], ["Si", 0.125, 0.625, 0.2793], ["Si", 0.375, 0.875, 0.2793], ["Si", 0.625, 0.125, 0.2793], ["Si", 0.875, 0.375, 0.2793], ["Si", 0.625, 0.625, 0.2793], ["Si", 0.875, 0.875, 0.2793], ["Si", 0.0, 0.0, 0.2394], ["Si", 0.25, 0.25, 0.2394], ["Si", 0.0, 0.5, 0.2394], ["Si", 0.25, 0.75, 0.2394], ["Si", 0.5, 0.0, 0.2394], ["Si", 0.75, 0.25, 0.2394], ["Si", 0.5, 0.5, 0.2394], ["Si", 0.75, 0.75, 0.2394], ["Si", 0.125, 0.375, 0.1995], ["Si", 0.375, 0.125, 0.1995], ["Si", 0.125, 0.875, 0.1995], ["Si", 0.375, 0.625, 0.1995], ["Si", 0.625, 0.375, 0.1995], ["Si", 0.875, 0.125, 0.1995], ["Si", 0.625, 0.875, 0.1995], ["Si", 0.875, 0.625, 0.1995], ["Si", 0.0, 0.25, 0.1596], ["Si", 0.25, 0.0, 0.1596], ["Si", 0.0, 0.75, 0.1596], ["Si", 0.25, 0.5, 0.1596], ["Si", 0.5, 0.25, 0.1596], ["Si", 0.75, 0.0, 0.1596], ["Si", 0.5, 0.75, 0.1596], ["Si", 0.75, 0.5, 0.1596], ["Si", 0.125, 0.125, 0.1197], ["Si", 0.375, 0.375, 0.1197], ["Si", 0.125, 0.625, 0.1197], ["Si", 0.375, 0.875, 0.1197], ["Si", 0.625, 0.125, 0.1197], ["Si", 0.875, 0.375, 0.1197], ["Si", 0.625, 0.625, 0.1197], ["Si", 0.875, 0.875, 0.1197], ["Si", 0.9982, 0.0019, 0.0785], ["Si", 0.2513, 0.2483, 0.0811], ["Si", 0.0009, 0.4993, 0.0796], ["Si", 0.2516, 0.7495, 0.079], ["Si", 0.5005, 0.9998, 0.0798], ["Si", 0.7514, 0.2498, 0.0784], ["Si", 0.5005, 0.5011, 0.081], ["Si", 0.7534, 0.748, 0.0806], ["Si", 0.128, 0.3722, 0.0417], ["Si", 0.3762, 0.1265, 0.0405], ["Si", 0.1281, 0.8758, 0.0391], ["Si", 0.3801, 0.6244, 0.04], ["Si", 0.6281, 0.3834, 0.0406], ["Si", 0.8752, 0.129, 0.0359], ["Si", 0.6265, 0.8719, 0.0418], ["Si", 0.8801, 0.6267, 0.0395], ["Si", 0.0276, 0.2367, 0.9983], ["Si", 0.2309, 0.0235, 0.0002], ["Si", 0.9866, 0.7684, 0.9982], ["Si", 0.2697, 0.4792, 0.0026], ["Si", 0.4833, 0.2759, 0.0037], ["Si", 0.7704, 0.9693, 0.0016], ["Si", 0.5234, 0.7334, 0.0003], ["Si", 0.7331, 0.5274, 0.0002], ["O", 0.5626, 0.0456, 0.8294], ["Al", 0.1111, 0.6434, 0.4677], ["O", 0.3382, 0.7389, 0.6695], ["O", 0.3913, 0.0678, 0.5697], ["Ca", 0.4186, 0.9342, 0.6792], ["O", 0.0008, 0.7331, 0.4923], ["Ca", 0.0214, 0.7521, 0.8795], ["Al", 0.9115, 0.7214, 0.5439], ["Al", 0.5947, 0.1466, 0.4694], ["O", 0.7103, 0.0731, 0.4955], ["O", 0.0699, 0.6467, 0.6548], ["O", 0.0256, 0.0655, 0.7619], ["O", 0.3827, 0.3989, 0.409], ["O", 0.2861, 0.8021, 0.5343], ["Al", 0.0189, 0.2175, 0.9028], ["O", 0.2198, 0.4341, 0.8265], ["Al", 0.0284, 0.7443, 0.6144], ["O", 0.2071, 0.54, 0.9646], ["O", 0.7875, 0.1772, 0.8195], ["Al", 0.5429, 0.0737, 0.5928], ["Ca", 0.6835, 0.8383, 0.6168], ["O", 0.5052, 0.0473, 0.4417], ["O", 0.4256, 0.2956, 0.7108], ["O", 0.2013, 0.5701, 0.5036], ["Ca", 0.3293, 0.4289, 0.4759], ["Ca", 0.7778, 0.3756, 0.744], ["Ca", 0.4722, 0.928, 0.7858], ["Ca", 0.2265, 0.9993, 0.8928], ["Al", 0.2978, 0.4085, 0.5714], ["O", 0.4559, 0.5818, 0.7244], ["O", 0.9077, 0.3182, 0.8798], ["Ca", 0.4225, 0.3006, 0.6455], ["Al", 0.171, 0.7033, 0.7617], ["O", 0.5709, 0.2298, 0.5952], ["Ca", 0.2587, 0.7467, 0.9506], ["Al", 0.0883, 0.2457, 0.5383], ["O", 0.0724, 0.5576, 0.8813], ["O", 0.1326, 0.1322, 0.9888], ["O", 0.0655, 0.6907, 0.5667], ["O", 0.2153, 0.7386, 0.4412], ["Ca", 0.9461, 0.0415, 0.82], ["O", 0.3847, 0.0276, 0.7371], ["O", 0.2117, 0.227, 0.7484], ["Al", 0.1876, 0.4494, 0.8788], ["O", 0.7252, 0.3536, 0.5355], ["O", 0.5584, 0.8367, 0.5036], ["Al", 0.7962, 0.0278, 0.9141], ["O", 0.1679, 0.3046, 0.8996], ["O", 0.0457, 0.5328, 0.4383], ["O", 0.3097, 0.0353, 0.8235], ["Ca", 0.8487, 0.2432, 0.49], ["Ca", 0.3793, 0.2975, 0.9195], ["Al", 0.358, 0.1564, 0.5273], ["Al", 0.4646, 0.5648, 0.5923], ["O", 0.9837, 0.3665, 0.545], ["O", 0.8069, 0.9596, 0.8666], ["Ca", 0.32, 0.4277, 0.746], ["O", 0.2803, 0.0688, 0.4933], ["O", 0.3719, 0.3724, 0.9875], ["Al", 0.0453, 0.2225, 0.7522], ["O", 0.3485, 0.4893, 0.8849], ["Ca", 0.0312, 0.5104, 0.8048], ["O", 0.937, 0.9454, 0.4398], ["Al", 0.46, 0.6568, 0.7695], ["O", 0.8742, 0.7645, 0.5995], ["O", 0.0797, 0.1659, 0.5819], ["O", 0.5021, 0.2229, 0.5096], ["O", 0.4646, 0.7965, 0.9623], ["O", 0.5375, 0.2223, 0.9631], ["O", 0.8217, 0.8469, 0.5183], ["Ca", 0.0036, 0.5115, 0.6993], ["O", 0.9633, 0.3175, 0.7204], ["O", 0.0133, 0.2812, 0.8016], ["O", 0.0258, 0.7269, 0.9541], ["O", 0.883, 0.8745, 0.9945], ["O", 0.7993, 0.5405, 0.7054], ["O", 0.9954, 0.3071, 0.9577], ["Al", 0.8919, 0.8304, 0.4706], ["O", 0.7145, 0.982, 0.9572], ["O", 0.0461, 0.1799, 0.494], ["O", 0.7781, 0.7532, 0.4443], ["O", 0.2381, 0.269, 0.4445], ["Al", 0.845, 0.4462, 0.5571], ["O", 0.4882, 0.5187, 0.6419], ["O", 0.4017, 0.1033, 0.8971], ["Ca", 0.7224, 0.5566, 0.6409], ["O", 0.5646, 0.6845, 0.5862], ["Ca", 0.7155, 0.7086, 0.728], ["O", 0.2119, 0.7988, 0.8896], ["Al", 0.6818, 0.933, 0.5186], ["O", 0.1435, 0.5507, 0.7478], ["Al", 0.4676, 0.642, 0.6765], ["Al", 0.8738, 0.3112, 0.8289], ["Al", 0.2115, 0.6679, 0.5447], ["Al", 0.3314, 0.1674, 0.7156], ["O", 0.6914, 0.2445, 0.4419], ["Al", 0.7004, 0.0838, 0.85], ["Ca", 0.2076, 0.0474, 0.6118], ["O", 0.301, 0.1139, 0.6675], ["Ca", 0.3573, 0.878, 0.4776], ["Ca", 0.1988, 0.9705, 0.7614], ["O", 0.1417, 0.8015, 0.7219], ["O", 0.6799, 0.1343, 0.8983], ["Ca", 0.0026, 0.5111, 0.9445], ["O", 0.4664, 0.4242, 0.5627], ["O", 0.0725, 0.1051, 0.8671], ["O", 0.281, 0.9674, 0.9596], ["O", 0.2576, 0.2951, 0.5344], ["Al", 0.5801, 0.3089, 0.5504], ["O", 0.244, 0.3549, 0.6152], ["O", 0.6234, 0.6248, 0.4107], ["Ca", 0.2796, 0.6854, 0.8421], ["O", 0.7955, 0.4752, 0.961], ["Ca", 0.195, 0.2186, 0.8248], ["O", 0.628, 0.6301, 0.9893], ["O", 0.8312, 0.4431, 0.8029], ["O", 0.3048, 0.5754, 0.5771], ["O", 0.6074, 0.7299, 0.6735], ["O", 0.8203, 0.5908, 0.5354], ["O", 0.8757, 0.3716, 0.4189], ["Ca", 0.4555, 0.8431, 0.5623], ["Al", 0.1768, 0.7603, 0.6726], ["O", 0.1295, 0.8614, 0.6337], ["O", 0.3248, 0.7507, 0.7784], ["Ca", 0.7745, 0.2862, 0.9339], ["Ca", 0.5045, 0.012, 0.9451], ["O", 0.4371, 0.5372, 0.8037], ["O", 0.4162, 0.2776, 0.8402], ["O", 0.5815, 0.7583, 0.7733], ["O", 0.3712, 0.881, 0.4101], ["Ca", 0.0313, 0.335, 0.6145], ["Al", 0.3835, 0.4322, 0.837], ["Ca", 0.6483, 0.6447, 0.487], ["O", 0.5006, 0.5193, 0.4577], ["Al", 0.431, 0.117, 0.847], ["O", 0.9187, 0.1128, 0.9292], ["O", 0.8533, 0.4449, 0.609], ["O", 0.1294, 0.0679, 0.4201], ["Al", 0.1671, 0.1375, 0.4635], ["O", 0.0951, 0.7216, 0.8084], ["O", 0.5433, 0.9863, 0.6349], ["O", 0.637, 0.9712, 0.5665]]}, "structure_after_r2scan": {"lattice_angstrom": [[10.88, 0.0, 0.0], [0.0, 10.88, 0.0], [0.0, 0.0, 34.085]], "sites_fractional": [["Si", 0.0086, 0.9968, 0.4005], ["Si", 0.2808, 0.2891, 0.397], ["Si", 0.9778, 0.4727, 0.3979], ["Si", 0.2653, 0.7726, 0.3951], ["Si", 0.4749, 0.9858, 0.3966], ["Si", 0.7629, 0.2781, 0.3993], ["Si", 0.5044, 0.5114, 0.4059], ["Si", 0.7282, 0.7206, 0.3974], ["Si", 0.1235, 0.3738, 0.3584], ["Si", 0.3715, 0.1309, 0.3588], ["Si", 0.1169, 0.8713, 0.3571], ["Si", 0.3787, 0.6253, 0.3611], ["Si", 0.62, 0.3839, 0.3614], ["Si", 0.8746, 0.1259, 0.3631], ["Si", 0.6268, 0.8768, 0.361], ["Si", 0.8731, 0.6185, 0.3587], ["Si", 0.9986, 0.2463, 0.3197], ["Si", 0.2469, 0.001, 0.3192], ["Si", 0.9966, 0.744, 0.3184], ["Si", 0.2505, 0.5034, 0.3199], ["Si", 0.5031, 0.2518, 0.3198], ["Si", 0.7516, 0.002, 0.3208], ["Si", 0.5007, 0.7511, 0.3199], ["Si", 0.7469, 0.4977, 0.3187], ["Si", 0.125, 0.125, 0.2793], ["Si", 0.375, 0.375, 0.2793], ["Si", 0.125, 0.625, 0.2793], ["Si", 0.375, 0.875, 0.2793], ["Si", 0.625, 0.125, 0.2793], ["Si", 0.875, 0.375, 0.2793], ["Si", 0.625, 0.625, 0.2793], ["Si", 0.875, 0.875, 0.2793], ["Si", 0.0, 0.0, 0.2394], ["Si", 0.25, 0.25, 0.2394], ["Si", 0.0, 0.5, 0.2394], ["Si", 0.25, 0.75, 0.2394], ["Si", 0.5, 0.0, 0.2394], ["Si", 0.75, 0.25, 0.2394], ["Si", 0.5, 0.5, 0.2394], ["Si", 0.75, 0.75, 0.2394], ["Si", 0.125, 0.375, 0.1995], ["Si", 0.375, 0.125, 0.1995], ["Si", 0.125, 0.875, 0.1995], ["Si", 0.375, 0.625, 0.1995], ["Si", 0.625, 0.375, 0.1995], ["Si", 0.875, 0.125, 0.1995], ["Si", 0.625, 0.875, 0.1995], ["Si", 0.875, 0.625, 0.1995], ["Si", 0.0, 0.25, 0.1596], ["Si", 0.25, 0.0, 0.1596], ["Si", 0.0, 0.75, 0.1596], ["Si", 0.25, 0.5, 0.1596], ["Si", 0.5, 0.25, 0.1596], ["Si", 0.75, 0.0, 0.1596], ["Si", 0.5, 0.75, 0.1596], ["Si", 0.75, 0.5, 0.1596], ["Si", 0.125, 0.125, 0.1197], ["Si", 0.375, 0.375, 0.1197], ["Si", 0.125, 0.625, 0.1197], ["Si", 0.375, 0.875, 0.1197], ["Si", 0.625, 0.125, 0.1197], ["Si", 0.875, 0.375, 0.1197], ["Si", 0.625, 0.625, 0.1197], ["Si", 0.875, 0.875, 0.1197], ["Si", 0.9969, 0.0021, 0.0787], ["Si", 0.2509, 0.2483, 0.0804], ["Si", 0.001, 0.4989, 0.0792], ["Si", 0.2512, 0.7492, 0.0787], ["Si", 0.5006, 0.9993, 0.0793], ["Si", 0.7513, 0.2495, 0.078], ["Si", 0.5004, 0.501, 0.0804], ["Si", 0.752, 0.7489, 0.0805], ["Si", 0.1264, 0.3711, 0.0401], ["Si", 0.3756, 0.125, 0.0395], ["Si", 0.1251, 0.8763, 0.0393], ["Si", 0.3787, 0.6236, 0.0388], ["Si", 0.6285, 0.3827, 0.0398], ["Si", 0.8735, 0.126, 0.0351], ["Si", 0.6255, 0.8707, 0.0404], ["Si", 0.8769, 0.626, 0.0395], ["Si", 0.0259, 0.2319, 0.9973], ["Si", 0.2275, 0.0218, 0.9998], ["Si", 0.982, 0.7697, 0.9995], ["Si", 0.2712, 0.4756, 0.001], ["Si", 0.4847, 0.2744, 0.0028], ["Si", 0.7693, 0.9677, 0.9995], ["Si", 0.5236, 0.7307, 0.9987], ["Si", 0.7317, 0.5276, 0.9988], ["O", 0.5596, 0.0456, 0.8272], ["Al", 0.1145, 0.6366, 0.4656], ["O", 0.3409, 0.718, 0.6641], ["O", 0.3935, 0.0538, 0.5669], ["Ca", 0.4113, 0.9145, 0.6789], ["O", 0.0047, 0.7258, 0.4906], ["Ca", 0.006, 0.7508, 0.8912], ["Al", 0.9146, 0.7086, 0.5417], ["Al", 0.5993, 0.1374, 0.4682], ["O", 0.7123, 0.0608, 0.4945], ["O", 0.0672, 0.6329, 0.6534], ["O", 0.0241, 0.0501, 0.7615], ["O", 0.3812, 0.397, 0.407], ["O", 0.2904, 0.787, 0.533], ["Al", 0.0151, 0.2126, 0.9022], ["O", 0.2101, 0.4309, 0.8271], ["Al", 0.0293, 0.7285, 0.6119], ["O", 0.2117, 0.5327, 0.9616], ["O", 0.7878, 0.1701, 0.8151], ["Al", 0.5424, 0.0524, 0.5916], ["Ca", 0.6854, 0.8128, 0.6151], ["O", 0.5095, 0.0415, 0.4398], ["O", 0.4244, 0.2797, 0.7086], ["O", 0.2045, 0.5598, 0.5006], ["Ca", 0.3357, 0.4192, 0.4745], ["Ca", 0.7849, 0.3469, 0.744], ["Ca", 0.4713, 0.9171, 0.7866], ["Ca", 0.2215, 0.998, 0.894], ["Al", 0.2971, 0.3911, 0.5704], ["O", 0.4558, 0.5727, 0.7231], ["O", 0.9074, 0.312, 0.8775], ["Ca", 0.4185, 0.2817, 0.6438], ["Al", 0.1734, 0.6911, 0.7577], ["O", 0.5751, 0.2075, 0.5953], ["Ca", 0.2594, 0.7425, 0.9515], ["Al", 0.0908, 0.2296, 0.5367], ["O", 0.0716, 0.5595, 0.8821], ["O", 0.1312, 0.1297, 0.9852], ["O", 0.0684, 0.6731, 0.5646], ["O", 0.2177, 0.7334, 0.4393], ["Ca", 0.9444, 0.029, 0.8199], ["O", 0.3842, 0.0119, 0.7364], ["O", 0.2125, 0.2113, 0.7469], ["Al", 0.1832, 0.4457, 0.8804], ["O", 0.7267, 0.3385, 0.5358], ["O", 0.5595, 0.8251, 0.5023], ["Al", 0.7877, 0.0309, 0.9126], ["O", 0.1646, 0.2981, 0.8992], ["O", 0.0463, 0.5315, 0.4351], ["O", 0.3067, 0.027, 0.8232], ["Ca", 0.8511, 0.226, 0.4907], ["Ca", 0.381, 0.2938, 0.9188], ["Al", 0.3604, 0.1428, 0.525], ["Al", 0.4655, 0.5453, 0.5909], ["O", 0.9837, 0.3478, 0.5444], ["O", 0.7983, 0.9587, 0.8655], ["Ca", 0.3231, 0.4126, 0.7449], ["O", 0.2833, 0.0577, 0.4903], ["O", 0.3736, 0.3699, 0.9858], ["Al", 0.0471, 0.206, 0.7504], ["O", 0.3447, 0.4844, 0.8841], ["Ca", 0.0273, 0.5079, 0.8038], ["O", 0.9387, 0.9393, 0.4383], ["Al", 0.4544, 0.6451, 0.7692], ["O", 0.8782, 0.7551, 0.5953], ["O", 0.0825, 0.1458, 0.5796], ["O", 0.5059, 0.2094, 0.5087], ["O", 0.4643, 0.7934, 0.9604], ["O", 0.539, 0.2218, 0.9616], ["O", 0.8222, 0.8332, 0.516], ["Ca", 0.0026, 0.4926, 0.6973], ["O", 0.9667, 0.2945, 0.7162], ["O", 0.0124, 0.2722, 0.7983], ["O", 0.0293, 0.7188, 0.9568], ["O", 0.8785, 0.8716, 0.9876], ["O", 0.7967, 0.5109, 0.7047], ["O", 0.9889, 0.3006, 0.9564], ["Al", 0.8948, 0.8221, 0.4687], ["O", 0.7065, 0.9884, 0.9559], ["O", 0.0493, 0.1678, 0.4919], ["O", 0.7813, 0.7459, 0.4419], ["O", 0.241, 0.2624, 0.4429], ["Al", 0.8474, 0.4332, 0.556], ["O", 0.487, 0.4975, 0.6404], ["O", 0.4009, 0.0971, 0.8969], ["Ca", 0.716, 0.5214, 0.6428], ["O", 0.5665, 0.6628, 0.5837], ["Ca", 0.7025, 0.674, 0.7283], ["O", 0.1972, 0.7988, 0.8902], ["Al", 0.6837, 0.92, 0.5175], ["O", 0.1454, 0.538, 0.7442], ["Al", 0.468, 0.6233, 0.6742], ["Al", 0.8748, 0.3027, 0.827], ["Al", 0.2145, 0.6528, 0.5428], ["Al", 0.3313, 0.1508, 0.7145], ["O", 0.697, 0.2363, 0.4412], ["Al", 0.6978, 0.0848, 0.8476], ["Ca", 0.2125, 0.0281, 0.6093], ["O", 0.3037, 0.0972, 0.6659], ["Ca", 0.3604, 0.8649, 0.4768], ["Ca", 0.1995, 0.9559, 0.7632], ["O", 0.1599, 0.7932, 0.718], ["O", 0.6817, 0.144, 0.8947], ["Ca", 0.0046, 0.5051, 0.9482], ["O", 0.4664, 0.4016, 0.5632], ["O", 0.069, 0.101, 0.8658], ["O", 0.2778, 0.9616, 0.9594], ["O", 0.2589, 0.2801, 0.5328], ["Al", 0.5831, 0.2899, 0.5508], ["O", 0.2397, 0.338, 0.6137], ["O", 0.6213, 0.6231, 0.4083], ["Ca", 0.2521, 0.6817, 0.8423], ["O", 0.7954, 0.4756, 0.9594], ["Ca", 0.1905, 0.2137, 0.8252], ["O", 0.6271, 0.6284, 0.9856], ["O", 0.8319, 0.4336, 0.8004], ["O", 0.307, 0.5569, 0.5744], ["O", 0.613, 0.7015, 0.6709], ["O", 0.826, 0.5758, 0.5327], ["O", 0.8749, 0.3712, 0.4158], ["Ca", 0.4583, 0.8251, 0.5624], ["Al", 0.1803, 0.7427, 0.6691], ["O", 0.1338, 0.8438, 0.6303], ["O", 0.322, 0.7391, 0.7783], ["Ca", 0.7713, 0.284, 0.9353], ["Ca", 0.4939, 0.0084, 0.9484], ["O", 0.4322, 0.5188, 0.8003], ["O", 0.4056, 0.2707, 0.8389], ["O", 0.5764, 0.7461, 0.7724], ["O", 0.3716, 0.8777, 0.4085], ["Ca", 0.0272, 0.3099, 0.6135], ["Al", 0.3746, 0.4264, 0.8364], ["Ca", 0.652, 0.6353, 0.4846], ["O", 0.5027, 0.5138, 0.4554], ["Al", 0.427, 0.1109, 0.8467], ["O", 0.9169, 0.1052, 0.9275], ["O", 0.8553, 0.4302, 0.6078], ["O", 0.1293, 0.0656, 0.4171], ["Al", 0.1705, 0.1293, 0.4611], ["O", 0.088, 0.7148, 0.8013], ["O", 0.5266, 0.9504, 0.6301], ["O", 0.6417, 0.9543, 0.5656]]}, "definitions": "The barrier for holes is the channel's valence edge less the insulator's, and that for electrons is the insulator's conduction edge less the channel's. By our own rule, the glass's valence edge passes over one filled level for every 20 anions, which in oxides usually puts it 0.2 to 0.7 eV under the highest, and with nitrogen can put it further. Its conduction edge passes over up to as many empty levels that are spread over fewer than ten atoms.", "run_times": ["r²SCAN and HSE06 on the channel's crystal in our DFT code (8 atoms): 26 s on 16 vCPUs (Intel Xeon).", "melt, quench and vibrations of the glass with PET-MAD, 6 runs (117 atoms): 2,950 to 3,845 s each on 4 vCPUs (AMD EPYC).", "r²SCAN relaxation of the glass in our DFT code, 6 runs (117 atoms): 93 to 807 s each on 16 vCPUs (AMD EPYC, Intel Xeon).", "levels of the glass in our DFT code, once with HSE06 and twice with dielectric-dependent PBE0, 6 runs (117 atoms): 237 to 385 s each on 16 vCPUs (AMD EPYC, Intel Xeon).", "melt and quench of the insulator on the channel with PET-MAD, 10 runs (230 atoms): 615 to 1,868 s each on 16 vCPUs (AMD EPYC, Intel Xeon).", "r²SCAN relaxation of the stack in our DFT code, 10 runs (230 atoms): 117 to 334 s each on 16 vCPUs (AMD EPYC, Intel Xeon)."]}